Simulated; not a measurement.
{"material": "amorphous Ta₀.₆La₀.₄O₂.₁ on GaN", "family": "amorphous insulators on GaN and silicon carbide", "design": {"channel": "GaN", "host": "Ta", "guest": "La", "share": 0.4, "nitrogen": 0}, "what": "one periodic stack of amorphous Ta₀.₆La₀.₄O₂.₁ and GaN(0001), with two interfaces", "formula": "Ga120La13Ta19H18N120O76", "method": "Quenched from the melt with the learned potential PET-MAD, and partly relaxed in r²SCAN with the channel's inner planes held. The barriers use this stack's line-up, HSE06 edges for the channel, and dielectric-dependent PBE0 edges for the vibrating glass. The channel is two mirrored halves, whose backs are capped with hydrogen and face each other across a gap.", "check_against_measurements": {"summary": "Barriers for holes were compared with 18 photoemission values from three groups, mostly of simple oxides on GaN. A change of insulator within one group's values was 0.63 eV off, against 1.03 eV for predicting no change, but among the metal oxides alone it was hardly better than predicting no change. Barriers for electrons failed the same check (1.6 eV off, no better than no change), and oxynitrides, the interface's own dipole and the other properties are unchecked.", "properties": {"barrier for holes": {"bar": "missed, with an error in a change of 0.63 eV, where 0.5 was allowed and predicting no change gives 1.03", "least_change_taken_as_resolved": "0.65 eV"}}, "failed": {"barrier for electrons": "an error in a change of 1.63 eV, against a bar of 0.50 and 1.60 for predicting no change"}}, "known_limit": "Against 12 measured cases on GaN and SiC, ten of this method's conduction edges were within about 0.8 eV, as often high as low. MgO's was about 3 eV too low, and that of an oxide of Al and Ti 1.5 eV too high. So a change in the barrier for electrons between insulators was no better than predicting none.", "caveats": ["By our own rule, a cell is partly crystallised if its cations' strongest Bragg peak is over half a perfect crystal's. Glassy ones have 0.15 to 0.4 of it, and some lie between.", "The hybrid's gaps of these glasses can miss those of real films by about 2 eV either way. Silica's is 9.9 eV against a measured 8.9 (Afanas'ev and Stesmans, 2000), and MgO's barriers on GaN are 2.3 eV for holes and 0.1 for electrons, against a measured 1.2 and 2.8 (Supardan and colleagues, 2019)."], "against_photoemission": "This very pair wasn't compared. In the check's Ta₂O₅ on GaN, the insulator's conduction edge over the channel's valence edge is 0.78 eV above one group's measured value, and the barrier for holes is 0.44 eV above one group's measured value. This design may miss by another amount.", "quench_ps": 13.8, "partly_crystallised": false, "strongest_bragg_peak_of_the_cations": 0.319, "barriers_ev": {"electrons": 1.052, "holes": 1.66}, "r2scan_gap_at_one_k_point_ev": 2.423, "largest_force_left_ev_angstrom": 0.226, "structure_from_learned_potential": {"lattice_angstrom": [[9.567, 5.524, 0.0], [-9.567, 5.524, 0.0], [0.0, 0.0, 46.248]], "sites_fractional": [["Ga", 0.9955, 0.5011, 0.6049], ["Ga", 0.1658, 0.8385, 0.6054], ["Ga", 0.9988, 0.9995, 0.6086], ["Ga", 0.163, 0.3337, 0.6066], ["Ga", 0.3254, 0.6673, 0.6053], ["Ga", 0.3342, 0.1673, 0.6066], ["Ga", 0.4937, 0.4995, 0.6056], ["Ga", 0.6648, 0.829, 0.606], ["Ga", 0.5035, 0.9973, 0.608], ["Ga", 0.6626, 0.335, 0.6079], ["Ga", 0.8324, 0.6676, 0.6051], ["Ga", 0.8314, 0.1663, 0.606], ["N", 0.1604, 0.6689, 0.5921], ["N", 0.3389, 0.0019, 0.5932], ["N", 0.1645, 0.1672, 0.5938], ["N", 0.3271, 0.5001, 0.5923], ["N", 0.4977, 0.8294, 0.5927], ["N", 0.4956, 0.3343, 0.5925], ["N", 0.6623, 0.6628, 0.5923], ["N", 0.8324, 0.9992, 0.5937], ["N", 0.6652, 0.1676, 0.5938], ["N", 0.8295, 0.4992, 0.5925], ["N", 0.9991, 0.837, 0.592], ["N", 0.9977, 0.3341, 0.5925], ["Ga", 0.1658, 0.6671, 0.55], ["Ga", 0.3349, 0.0006, 0.5508], ["Ga", 0.1662, 0.1665, 0.5511], ["Ga", 0.3324, 0.4998, 0.5503], ["Ga", 0.4999, 0.8331, 0.5505], ["Ga", 0.4995, 0.3334, 0.5506], ["Ga", 0.6659, 0.666, 0.5502], ["Ga", 0.8339, 0.9999, 0.5509], ["Ga", 0.6661, 0.1669, 0.5511], ["Ga", 0.8324, 0.4995, 0.5504], ["Ga", 0.0, 0.8343, 0.5503], ["Ga", 0.0, 0.3334, 0.5503], ["N", 0.0, 0.5, 0.5367], ["N", 0.1667, 0.8333, 0.5367], ["N", 0.0, 0.0, 0.5367], ["N", 0.1667, 0.3333, 0.5367], ["N", 0.3333, 0.6667, 0.5367], ["N", 0.3333, 0.1667, 0.5367], ["N", 0.5, 0.5, 0.5367], ["N", 0.6667, 0.8333, 0.5367], ["N", 0.5, 0.0, 0.5367], ["N", 0.6667, 0.3333, 0.5367], ["N", 0.8333, 0.6667, 0.5367], ["N", 0.8333, 0.1667, 0.5367], ["Ga", 0.0, 0.5, 0.4944], ["Ga", 0.1667, 0.8333, 0.4944], ["Ga", 0.0, 0.0, 0.4944], ["Ga", 0.1667, 0.3333, 0.4944], ["Ga", 0.3333, 0.6667, 0.4944], ["Ga", 0.3333, 0.1667, 0.4944], ["Ga", 0.5, 0.5, 0.4944], ["Ga", 0.6667, 0.8333, 0.4944], ["Ga", 0.5, 0.0, 0.4944], ["Ga", 0.6667, 0.3333, 0.4944], ["Ga", 0.8333, 0.6667, 0.4944], ["Ga", 0.8333, 0.1667, 0.4944], ["N", 0.1667, 0.6667, 0.4805], ["N", 0.3333, 1.0, 0.4805], ["N", 0.1667, 0.1667, 0.4805], ["N", 0.3333, 0.5, 0.4805], ["N", 0.5, 0.8333, 0.4805], ["N", 0.5, 0.3333, 0.4805], ["N", 0.6667, 0.6667, 0.4805], ["N", 0.8333, 1.0, 0.4805], ["N", 0.6667, 0.1667, 0.4805], ["N", 0.8333, 0.5, 0.4805], ["N", 0.0, 0.8333, 0.4805], ["N", 1.0, 0.3333, 0.4805], ["Ga", 0.1667, 0.6667, 0.4382], ["Ga", 0.3333, 1.0, 0.4382], ["Ga", 0.1667, 0.1667, 0.4382], ["Ga", 0.3333, 0.5, 0.4382], ["Ga", 0.5, 0.8333, 0.4382], ["Ga", 0.5, 0.3333, 0.4382], ["Ga", 0.6667, 0.6667, 0.4382], ["Ga", 0.8333, 1.0, 0.4382], ["Ga", 0.6667, 0.1667, 0.4382], ["Ga", 0.8333, 0.5, 0.4382], ["Ga", 0.0, 0.8333, 0.4382], ["Ga", 1.0, 0.3333, 0.4382], ["N", 0.0, 0.5, 0.4244], ["N", 0.1667, 0.8333, 0.4244], ["N", 0.0, 0.0, 0.4244], ["N", 0.1667, 0.3333, 0.4244], ["N", 0.3333, 0.6667, 0.4244], ["N", 0.3333, 0.1667, 0.4244], ["N", 0.5, 0.5, 0.4244], ["N", 0.6667, 0.8333, 0.4244], ["N", 0.5, 0.0, 0.4244], ["N", 0.6667, 0.3333, 0.4244], ["N", 0.8333, 0.6667, 0.4244], ["N", 0.8333, 0.1667, 0.4244], ["Ga", 0.0, 0.5, 0.382], ["Ga", 0.1667, 0.8333, 0.382], ["Ga", 0.0, 0.0, 0.382], ["Ga", 0.1667, 0.3333, 0.382], ["Ga", 0.3333, 0.6667, 0.382], ["Ga", 0.3333, 0.1667, 0.382], ["Ga", 0.5, 0.5, 0.382], ["Ga", 0.6667, 0.8333, 0.382], ["Ga", 0.5, 0.0, 0.382], ["Ga", 0.6667, 0.3333, 0.382], ["Ga", 0.8333, 0.6667, 0.382], ["Ga", 0.8333, 0.1667, 0.382], ["N", 0.1667, 0.6667, 0.3682], ["N", 0.3333, 1.0, 0.3682], ["N", 0.1667, 0.1667, 0.3682], ["N", 0.3333, 0.5, 0.3682], ["N", 0.5, 0.8333, 0.3682], ["N", 0.5, 0.3333, 0.3682], ["N", 0.6667, 0.6667, 0.3682], ["N", 0.8333, 1.0, 0.3682], ["N", 0.6667, 0.1667, 0.3682], ["N", 0.8333, 0.5, 0.3682], ["N", 0.0, 0.8333, 0.3682], ["N", 1.0, 0.3333, 0.3682], ["H", 0.3333, 1.0, 0.3462], ["H", 0.1667, 0.1667, 0.3462], ["H", 0.3333, 0.5, 0.3462], ["H", 0.5, 0.8333, 0.3462], ["H", 0.6667, 0.6667, 0.3462], ["H", 0.6667, 0.1667, 0.3462], ["H", 0.8333, 0.5, 0.3462], ["H", 0.0, 0.8333, 0.3462], ["H", 1.0, 0.3333, 0.3462], ["Ga", 0.0049, 0.4971, 0.0003], ["Ga", 0.1696, 0.8292, 0.0019], ["Ga", 0.001, 0.9947, 0.0008], ["Ga", 0.1753, 0.3323, 0.9988], ["Ga", 0.3373, 0.6622, 0.9996], ["Ga", 0.3312, 0.1572, 0.0001], ["Ga", 0.5044, 0.5034, 0.9988], ["Ga", 0.6699, 0.8367, 0.0006], ["Ga", 0.4994, 0.9961, 0.001], ["Ga", 0.6644, 0.3286, 0.0005], ["Ga", 0.8355, 0.6661, 0.0008], ["Ga", 0.8336, 0.163, 0.0021], ["N", 0.1688, 0.6618, 0.0141], ["N", 0.3358, 0.9965, 0.0151], ["N", 0.1672, 0.1618, 0.0139], ["N", 0.3375, 0.4973, 0.0142], ["N", 0.502, 0.8318, 0.0144], ["N", 0.4979, 0.3301, 0.0126], ["N", 0.6709, 0.6692, 0.0136], ["N", 0.8378, 0.9985, 0.0149], ["N", 0.666, 0.1647, 0.0143], ["N", 0.8345, 0.4969, 0.0132], ["N", 0.0011, 0.8288, 0.0145], ["N", 0.0047, 0.3307, 0.013], ["Ga", 0.1674, 0.6659, 0.0562], ["Ga", 0.334, 0.0, 0.0568], ["Ga", 0.1668, 0.1664, 0.056], ["Ga", 0.3339, 0.4997, 0.0559], ["Ga", 0.5, 0.8328, 0.0563], ["Ga", 0.4993, 0.3331, 0.0555], ["Ga", 0.6669, 0.6669, 0.056], ["Ga", 0.834, 0.9994, 0.0567], ["Ga", 0.6662, 0.1664, 0.0565], ["Ga", 0.8338, 0.4997, 0.056], ["Ga", 0.0, 0.8329, 0.0565], ["Ga", 0.0015, 0.3333, 0.0558], ["N", 0.0, 0.5, 0.07], ["N", 0.1667, 0.8333, 0.07], ["N", 0.0, 0.0, 0.07], ["N", 0.1667, 0.3333, 0.07], ["N", 0.3333, 0.6667, 0.07], ["N", 0.3333, 0.1667, 0.07], ["N", 0.5, 0.5, 0.07], ["N", 0.6667, 0.8333, 0.07], ["N", 0.5, 0.0, 0.07], ["N", 0.6667, 0.3333, 0.07], ["N", 0.8333, 0.6667, 0.07], ["N", 0.8333, 0.1667, 0.07], ["Ga", 0.0, 0.5, 0.1123], ["Ga", 0.1667, 0.8333, 0.1123], ["Ga", 0.0, 0.0, 0.1123], ["Ga", 0.1667, 0.3333, 0.1123], ["Ga", 0.3333, 0.6667, 0.1123], ["Ga", 0.3333, 0.1667, 0.1123], ["Ga", 0.5, 0.5, 0.1123], ["Ga", 0.6667, 0.8333, 0.1123], ["Ga", 0.5, 0.0, 0.1123], ["Ga", 0.6667, 0.3333, 0.1123], ["Ga", 0.8333, 0.6667, 0.1123], ["Ga", 0.8333, 0.1667, 0.1123], ["N", 0.1667, 0.6667, 0.1262], ["N", 0.3333, 1.0, 0.1262], ["N", 0.1667, 0.1667, 0.1262], ["N", 0.3333, 0.5, 0.1262], ["N", 0.5, 0.8333, 0.1262], ["N", 0.5, 0.3333, 0.1262], ["N", 0.6667, 0.6667, 0.1262], ["N", 0.8333, 1.0, 0.1262], ["N", 0.6667, 0.1667, 0.1262], ["N", 0.8333, 0.5, 0.1262], ["N", 0.0, 0.8333, 0.1262], ["N", 1.0, 0.3333, 0.1262], ["Ga", 0.1667, 0.6667, 0.1685], ["Ga", 0.3333, 1.0, 0.1685], ["Ga", 0.1667, 0.1667, 0.1685], ["Ga", 0.3333, 0.5, 0.1685], ["Ga", 0.5, 0.8333, 0.1685], ["Ga", 0.5, 0.3333, 0.1685], ["Ga", 0.6667, 0.6667, 0.1685], ["Ga", 0.8333, 1.0, 0.1685], ["Ga", 0.6667, 0.1667, 0.1685], ["Ga", 0.8333, 0.5, 0.1685], ["Ga", 0.0, 0.8333, 0.1685], ["Ga", 1.0, 0.3333, 0.1685], ["N", 0.0, 0.5, 0.1823], ["N", 0.1667, 0.8333, 0.1823], ["N", 0.0, 0.0, 0.1823], ["N", 0.1667, 0.3333, 0.1823], ["N", 0.3333, 0.6667, 0.1823], ["N", 0.3333, 0.1667, 0.1823], ["N", 0.5, 0.5, 0.1823], ["N", 0.6667, 0.8333, 0.1823], ["N", 0.5, 0.0, 0.1823], ["N", 0.6667, 0.3333, 0.1823], ["N", 0.8333, 0.6667, 0.1823], ["N", 0.8333, 0.1667, 0.1823], ["Ga", 0.0, 0.5, 0.2246], ["Ga", 0.1667, 0.8333, 0.2246], ["Ga", 0.0, 0.0, 0.2246], ["Ga", 0.1667, 0.3333, 0.2246], ["Ga", 0.3333, 0.6667, 0.2246], ["Ga", 0.3333, 0.1667, 0.2246], ["Ga", 0.5, 0.5, 0.2246], ["Ga", 0.6667, 0.8333, 0.2246], ["Ga", 0.5, 0.0, 0.2246], ["Ga", 0.6667, 0.3333, 0.2246], ["Ga", 0.8333, 0.6667, 0.2246], ["Ga", 0.8333, 0.1667, 0.2246], ["N", 0.1667, 0.6667, 0.2385], ["N", 0.3333, 1.0, 0.2385], ["N", 0.1667, 0.1667, 0.2385], ["N", 0.3333, 0.5, 0.2385], ["N", 0.5, 0.8333, 0.2385], ["N", 0.5, 0.3333, 0.2385], ["N", 0.6667, 0.6667, 0.2385], ["N", 0.8333, 1.0, 0.2385], ["N", 0.6667, 0.1667, 0.2385], ["N", 0.8333, 0.5, 0.2385], ["N", 0.0, 0.8333, 0.2385], ["N", 1.0, 0.3333, 0.2385], ["H", 0.3333, 1.0, 0.2605], ["H", 0.1667, 0.1667, 0.2605], ["H", 0.3333, 0.5, 0.2605], ["H", 0.5, 0.8333, 0.2605], ["H", 0.6667, 0.6667, 0.2605], ["H", 0.6667, 0.1667, 0.2605], ["H", 0.8333, 0.5, 0.2605], ["H", 0.0, 0.8333, 0.2605], ["H", 1.0, 0.3333, 0.2605], ["O", 0.134, 0.8503, 0.9081], ["Ta", 0.6016, 0.8909, 0.6749], ["O", 0.3035, 0.3053, 0.8273], ["Ta", 0.6527, 0.0053, 0.9383], ["O", 0.4551, 0.5031, 0.6457], ["O", 0.5655, 0.8458, 0.9119], ["O", 0.6111, 0.2833, 0.8676], ["La", 0.2044, 0.4513, 0.8595], ["O", 0.5405, 0.9675, 0.6461], ["O", 0.4407, 0.0169, 0.903], ["O", 0.2279, 0.1549, 0.7008], ["O", 0.3477, 0.7697, 0.8221], ["O", 0.4797, 0.1401, 0.7869], ["O", 0.8428, 0.6898, 0.6438], ["Ta", 0.3279, 0.5309, 0.669], ["O", 0.5046, 0.9929, 0.9602], ["O", 0.6057, 0.9714, 0.7957], ["O", 0.4258, 0.629, 0.7764], ["Ta", 0.4584, 0.1027, 0.869], ["O", 0.681, 0.8199, 0.646], ["O", 0.6851, 0.8675, 0.9608], ["O", 0.5325, 0.5227, 0.9596], ["O", 0.2966, 0.6872, 0.8797], ["La", 0.1178, 0.7337, 0.8591], ["O", 0.0553, 0.148, 0.8537], ["O", 0.3247, 0.8542, 0.7724], ["La", 0.1705, 0.3215, 0.73], ["O", 0.8359, 0.6518, 0.959], ["O", 0.3049, 0.3283, 0.7679], ["Ta", 0.1515, 0.9765, 0.9384], ["O", 0.862, 0.189, 0.6461], ["O", 0.5367, 0.0155, 0.8453], ["O", 0.7213, 0.2305, 0.7537], ["O", 0.3163, 0.1224, 0.9601], ["O", 0.7302, 0.7515, 0.868], ["O", 0.1967, 0.3217, 0.9599], ["O", 0.9862, 0.4922, 0.6464], ["Ta", 0.7704, 0.2009, 0.717], ["La", 0.6146, 0.5032, 0.8554], ["O", 0.0052, 0.8389, 0.6918], ["O", 0.8108, 0.139, 0.963], ["O", 0.8157, 0.3491, 0.6928], ["O", 0.8275, 0.4957, 0.9045], ["La", 0.8443, 0.3067, 0.8714], ["O", 0.8583, 0.9279, 0.8154], ["O", 0.1532, 0.3583, 0.6479], ["O", 0.3454, 0.6607, 0.961], ["O", 0.0733, 0.0457, 0.7454], ["La", 0.2885, 0.0539, 0.739], ["Ta", 0.1982, 0.1167, 0.8413], ["O", 0.3103, 0.9976, 0.8353], ["Ta", 0.8275, 0.7878, 0.6755], ["Ta", 0.3897, 0.46, 0.7973], ["O", 0.5188, 0.2922, 0.7355], ["La", 0.0012, 0.1886, 0.93], ["O", 0.5103, 0.514, 0.8973], ["O", 0.0898, 0.6587, 0.799], ["O", 0.2152, 0.4781, 0.8065], ["O", 0.3189, 0.1552, 0.6466], ["Ta", 0.9859, 0.9822, 0.7806], ["O", 0.8312, 0.2449, 0.8204], ["O", 0.1632, 0.543, 0.7504], ["La", 0.3834, 0.3334, 0.9319], ["O", 0.3309, 0.1755, 0.8724], ["O", 0.4519, 0.7219, 0.6873], ["O", 0.0346, 0.5101, 0.8536], ["O", 0.7506, 0.1411, 0.9101], ["O", 0.7706, 0.0184, 0.8531], ["O", 0.0476, 0.9165, 0.8539], ["O", 0.1458, 0.4851, 0.6912], ["O", 0.013, 0.996, 0.6492], ["O", 0.4703, 0.5756, 0.8345], ["La", 0.5227, 0.7939, 0.8602], ["O", 0.9427, 0.2173, 0.7068], ["O", 0.9906, 0.4914, 0.9592], ["O", 0.1737, 0.8614, 0.6449], ["O", 0.0501, 0.343, 0.8949], ["O", 0.7088, 0.6281, 0.6951], ["Ta", 0.2567, 0.6378, 0.782], ["O", 0.557, 0.4268, 0.795], ["Ta", 0.7877, 0.0692, 0.811], ["Ta", 0.1779, 0.0205, 0.6707], ["O", 0.0028, 0.9694, 0.9604], ["O", 0.9247, 0.786, 0.7745], ["O", 0.2878, 0.6542, 0.6447], ["O", 0.1791, 0.8411, 0.9627], ["O", 0.7987, 0.4735, 0.7724], ["Ta", 0.8347, 0.4923, 0.944], ["O", 0.9087, 0.1072, 0.7774], ["O", 0.1524, 0.0504, 0.8005], ["O", 0.6745, 0.3417, 0.9595], ["O", 0.1746, 0.13, 0.9161], ["O", 0.7653, 0.9101, 0.6943], ["Ta", 0.4258, 0.9528, 0.8064], ["O", 0.3626, 0.4448, 0.7005], ["O", 0.8865, 0.9581, 0.9034], ["O", 0.2709, 0.9424, 0.6974], ["La", 0.3036, 0.7719, 0.9286], ["Ta", 0.8867, 0.9351, 0.8642], ["Ta", 0.606, 0.3143, 0.7698], ["O", 0.6198, 0.0411, 0.7029], ["La", 0.5521, 0.3961, 0.6816], ["O", 0.8501, 0.6175, 0.8306], ["Ta", 0.9131, 0.6307, 0.7939], ["La", 0.6734, 0.7065, 0.9266], ["O", 0.6384, 0.3466, 0.6459], ["Ta", 0.9798, 0.3452, 0.6677], ["La", 0.1403, 0.7095, 0.6797]]}, "structure_after_r2scan": {"lattice_angstrom": [[9.567, 5.524, 0.0], [-9.567, 5.524, 0.0], [0.0, 0.0, 46.248]], "sites_fractional": [["Ga", 0.9956, 0.5008, 0.6064], ["Ga", 0.1663, 0.8353, 0.6065], ["Ga", 0.9992, 0.9979, 0.6084], ["Ga", 0.1625, 0.3324, 0.607], ["Ga", 0.3262, 0.6659, 0.6046], ["Ga", 0.3335, 0.1654, 0.6065], ["Ga", 0.4951, 0.4988, 0.6046], ["Ga", 0.6644, 0.8279, 0.6065], ["Ga", 0.504, 0.9968, 0.6087], ["Ga", 0.6624, 0.3334, 0.6077], ["Ga", 0.8318, 0.6666, 0.6056], ["Ga", 0.8332, 0.1668, 0.6065], ["N", 0.16, 0.6668, 0.5923], ["N", 0.3384, 0.9994, 0.5935], ["N", 0.164, 0.1661, 0.5937], ["N", 0.3272, 0.4984, 0.592], ["N", 0.4984, 0.8297, 0.5928], ["N", 0.4955, 0.3324, 0.5922], ["N", 0.6633, 0.6635, 0.592], ["N", 0.8325, 0.9985, 0.594], ["N", 0.666, 0.1661, 0.5939], ["N", 0.8303, 0.4988, 0.5928], ["N", 0.0002, 0.8349, 0.5925], ["N", 0.9983, 0.335, 0.5928], ["Ga", 0.1652, 0.6667, 0.5503], ["Ga", 0.3348, 0.9999, 0.5511], ["Ga", 0.1661, 0.1666, 0.5511], ["Ga", 0.3322, 0.4994, 0.5502], ["Ga", 0.5002, 0.8335, 0.5507], ["Ga", 0.4995, 0.333, 0.5504], ["Ga", 0.6663, 0.6664, 0.5502], ["Ga", 0.8338, 0.9999, 0.5512], ["Ga", 0.6662, 0.1665, 0.5513], ["Ga", 0.8328, 0.4996, 0.5507], ["Ga", 0.0004, 0.834, 0.5507], ["Ga", 0.0001, 0.3339, 0.5506], ["N", 0.0, 0.5, 0.5367], ["N", 0.1667, 0.8333, 0.5367], ["N", 0.0, 0.0, 0.5367], ["N", 0.1667, 0.3333, 0.5367], ["N", 0.3333, 0.6667, 0.5367], ["N", 0.3333, 0.1667, 0.5367], ["N", 0.5, 0.5, 0.5367], ["N", 0.6667, 0.8333, 0.5367], ["N", 0.5, 0.0, 0.5367], ["N", 0.6667, 0.3333, 0.5367], ["N", 0.8333, 0.6667, 0.5367], ["N", 0.8333, 0.1667, 0.5367], ["Ga", 0.0, 0.5, 0.4944], ["Ga", 0.1667, 0.8333, 0.4944], ["Ga", 0.0, 0.0, 0.4944], ["Ga", 0.1667, 0.3333, 0.4944], ["Ga", 0.3333, 0.6667, 0.4944], ["Ga", 0.3333, 0.1667, 0.4944], ["Ga", 0.5, 0.5, 0.4944], ["Ga", 0.6667, 0.8333, 0.4944], ["Ga", 0.5, 0.0, 0.4944], ["Ga", 0.6667, 0.3333, 0.4944], ["Ga", 0.8333, 0.6667, 0.4944], ["Ga", 0.8333, 0.1667, 0.4944], ["N", 0.1667, 0.6667, 0.4805], ["N", 0.3333, 1.0, 0.4805], ["N", 0.1667, 0.1667, 0.4805], ["N", 0.3333, 0.5, 0.4805], ["N", 0.5, 0.8333, 0.4805], ["N", 0.5, 0.3333, 0.4805], ["N", 0.6667, 0.6667, 0.4805], ["N", 0.8333, 1.0, 0.4805], ["N", 0.6667, 0.1667, 0.4805], ["N", 0.8333, 0.5, 0.4805], ["N", 0.0, 0.8333, 0.4805], ["N", 1.0, 0.3333, 0.4805], ["Ga", 0.1667, 0.6667, 0.4382], ["Ga", 0.3333, 1.0, 0.4382], ["Ga", 0.1667, 0.1667, 0.4382], ["Ga", 0.3333, 0.5, 0.4382], ["Ga", 0.5, 0.8333, 0.4382], ["Ga", 0.5, 0.3333, 0.4382], ["Ga", 0.6667, 0.6667, 0.4382], ["Ga", 0.8333, 1.0, 0.4382], ["Ga", 0.6667, 0.1667, 0.4382], ["Ga", 0.8333, 0.5, 0.4382], ["Ga", 0.0, 0.8333, 0.4382], ["Ga", 1.0, 0.3333, 0.4382], ["N", 0.0, 0.5, 0.4244], ["N", 0.1667, 0.8333, 0.4244], ["N", 0.0, 0.0, 0.4244], ["N", 0.1667, 0.3333, 0.4244], ["N", 0.3333, 0.6667, 0.4244], ["N", 0.3333, 0.1667, 0.4244], ["N", 0.5, 0.5, 0.4244], ["N", 0.6667, 0.8333, 0.4244], ["N", 0.5, 0.0, 0.4244], ["N", 0.6667, 0.3333, 0.4244], ["N", 0.8333, 0.6667, 0.4244], ["N", 0.8333, 0.1667, 0.4244], ["Ga", 0.0, 0.5, 0.382], ["Ga", 0.1667, 0.8333, 0.382], ["Ga", 0.0, 0.0, 0.382], ["Ga", 0.1667, 0.3333, 0.382], ["Ga", 0.3333, 0.6667, 0.382], ["Ga", 0.3333, 0.1667, 0.382], ["Ga", 0.5, 0.5, 0.382], ["Ga", 0.6667, 0.8333, 0.382], ["Ga", 0.5, 0.0, 0.382], ["Ga", 0.6667, 0.3333, 0.382], ["Ga", 0.8333, 0.6667, 0.382], ["Ga", 0.8333, 0.1667, 0.382], ["N", 0.1667, 0.6667, 0.3682], ["N", 0.3333, 1.0, 0.3682], ["N", 0.1667, 0.1667, 0.3682], ["N", 0.3333, 0.5, 0.3682], ["N", 0.5, 0.8333, 0.3682], ["N", 0.5, 0.3333, 0.3682], ["N", 0.6667, 0.6667, 0.3682], ["N", 0.8333, 1.0, 0.3682], ["N", 0.6667, 0.1667, 0.3682], ["N", 0.8333, 0.5, 0.3682], ["N", 0.0, 0.8333, 0.3682], ["N", 1.0, 0.3333, 0.3682], ["H", 0.3333, 1.0, 0.3462], ["H", 0.1667, 0.1667, 0.3462], ["H", 0.3333, 0.5, 0.3462], ["H", 0.5, 0.8333, 0.3462], ["H", 0.6667, 0.6667, 0.3462], ["H", 0.6667, 0.1667, 0.3462], ["H", 0.8333, 0.5, 0.3462], ["H", 0.0, 0.8333, 0.3462], ["H", 1.0, 0.3333, 0.3462], ["Ga", 0.0066, 0.5025, 0.0], ["Ga", 0.1709, 0.8346, 0.0013], ["Ga", 0.0029, 0.9987, 0.9999], ["Ga", 0.1742, 0.3352, 0.9982], ["Ga", 0.3375, 0.6649, 0.9997], ["Ga", 0.3319, 0.1622, 0.9997], ["Ga", 0.505, 0.5057, 0.9987], ["Ga", 0.6694, 0.8385, 0.0004], ["Ga", 0.4993, 0.9993, 0.0008], ["Ga", 0.6666, 0.3324, 0.0002], ["Ga", 0.8355, 0.6701, 0.0011], ["Ga", 0.8345, 0.1651, 0.0012], ["N", 0.1701, 0.6671, 0.0141], ["N", 0.3367, 0.0012, 0.0149], ["N", 0.1676, 0.1658, 0.0137], ["N", 0.3374, 0.4992, 0.014], ["N", 0.5023, 0.8349, 0.0142], ["N", 0.5, 0.3335, 0.0126], ["N", 0.6703, 0.6715, 0.0137], ["N", 0.8386, 0.0006, 0.0144], ["N", 0.6674, 0.1671, 0.0139], ["N", 0.836, 0.501, 0.0134], ["N", 0.0024, 0.833, 0.0143], ["N", 0.0041, 0.3342, 0.0126], ["Ga", 0.1674, 0.6667, 0.0561], ["Ga", 0.3341, 0.0006, 0.0566], ["Ga", 0.1667, 0.1669, 0.0557], ["Ga", 0.3338, 0.4996, 0.0558], ["Ga", 0.5, 0.8333, 0.0561], ["Ga", 0.4995, 0.3334, 0.0554], ["Ga", 0.6666, 0.6672, 0.056], ["Ga", 0.8342, 0.9997, 0.0563], ["Ga", 0.6664, 0.1667, 0.0562], ["Ga", 0.8339, 0.5002, 0.0559], ["Ga", 0.0003, 0.8336, 0.0563], ["Ga", 0.0014, 0.3337, 0.0555], ["N", 0.0, 0.5, 0.07], ["N", 0.1667, 0.8333, 0.07], ["N", 0.0, 0.0, 0.07], ["N", 0.1667, 0.3333, 0.07], ["N", 0.3333, 0.6667, 0.07], ["N", 0.3333, 0.1667, 0.07], ["N", 0.5, 0.5, 0.07], ["N", 0.6667, 0.8333, 0.07], ["N", 0.5, 0.0, 0.07], ["N", 0.6667, 0.3333, 0.07], ["N", 0.8333, 0.6667, 0.07], ["N", 0.8333, 0.1667, 0.07], ["Ga", 0.0, 0.5, 0.1123], ["Ga", 0.1667, 0.8333, 0.1123], ["Ga", 0.0, 0.0, 0.1123], ["Ga", 0.1667, 0.3333, 0.1123], ["Ga", 0.3333, 0.6667, 0.1123], ["Ga", 0.3333, 0.1667, 0.1123], ["Ga", 0.5, 0.5, 0.1123], ["Ga", 0.6667, 0.8333, 0.1123], ["Ga", 0.5, 0.0, 0.1123], ["Ga", 0.6667, 0.3333, 0.1123], ["Ga", 0.8333, 0.6667, 0.1123], ["Ga", 0.8333, 0.1667, 0.1123], ["N", 0.1667, 0.6667, 0.1262], ["N", 0.3333, 1.0, 0.1262], ["N", 0.1667, 0.1667, 0.1262], ["N", 0.3333, 0.5, 0.1262], ["N", 0.5, 0.8333, 0.1262], ["N", 0.5, 0.3333, 0.1262], ["N", 0.6667, 0.6667, 0.1262], ["N", 0.8333, 1.0, 0.1262], ["N", 0.6667, 0.1667, 0.1262], ["N", 0.8333, 0.5, 0.1262], ["N", 0.0, 0.8333, 0.1262], ["N", 1.0, 0.3333, 0.1262], ["Ga", 0.1667, 0.6667, 0.1685], ["Ga", 0.3333, 1.0, 0.1685], ["Ga", 0.1667, 0.1667, 0.1685], ["Ga", 0.3333, 0.5, 0.1685], ["Ga", 0.5, 0.8333, 0.1685], ["Ga", 0.5, 0.3333, 0.1685], ["Ga", 0.6667, 0.6667, 0.1685], ["Ga", 0.8333, 1.0, 0.1685], ["Ga", 0.6667, 0.1667, 0.1685], ["Ga", 0.8333, 0.5, 0.1685], ["Ga", 0.0, 0.8333, 0.1685], ["Ga", 1.0, 0.3333, 0.1685], ["N", 0.0, 0.5, 0.1823], ["N", 0.1667, 0.8333, 0.1823], ["N", 0.0, 0.0, 0.1823], ["N", 0.1667, 0.3333, 0.1823], ["N", 0.3333, 0.6667, 0.1823], ["N", 0.3333, 0.1667, 0.1823], ["N", 0.5, 0.5, 0.1823], ["N", 0.6667, 0.8333, 0.1823], ["N", 0.5, 0.0, 0.1823], ["N", 0.6667, 0.3333, 0.1823], ["N", 0.8333, 0.6667, 0.1823], ["N", 0.8333, 0.1667, 0.1823], ["Ga", 0.0, 0.5, 0.2246], ["Ga", 0.1667, 0.8333, 0.2246], ["Ga", 0.0, 0.0, 0.2246], ["Ga", 0.1667, 0.3333, 0.2246], ["Ga", 0.3333, 0.6667, 0.2246], ["Ga", 0.3333, 0.1667, 0.2246], ["Ga", 0.5, 0.5, 0.2246], ["Ga", 0.6667, 0.8333, 0.2246], ["Ga", 0.5, 0.0, 0.2246], ["Ga", 0.6667, 0.3333, 0.2246], ["Ga", 0.8333, 0.6667, 0.2246], ["Ga", 0.8333, 0.1667, 0.2246], ["N", 0.1667, 0.6667, 0.2385], ["N", 0.3333, 1.0, 0.2385], ["N", 0.1667, 0.1667, 0.2385], ["N", 0.3333, 0.5, 0.2385], ["N", 0.5, 0.8333, 0.2385], ["N", 0.5, 0.3333, 0.2385], ["N", 0.6667, 0.6667, 0.2385], ["N", 0.8333, 1.0, 0.2385], ["N", 0.6667, 0.1667, 0.2385], ["N", 0.8333, 0.5, 0.2385], ["N", 0.0, 0.8333, 0.2385], ["N", 1.0, 0.3333, 0.2385], ["H", 0.3333, 1.0, 0.2605], ["H", 0.1667, 0.1667, 0.2605], ["H", 0.3333, 0.5, 0.2605], ["H", 0.5, 0.8333, 0.2605], ["H", 0.6667, 0.6667, 0.2605], ["H", 0.6667, 0.1667, 0.2605], ["H", 0.8333, 0.5, 0.2605], ["H", 0.0, 0.8333, 0.2605], ["H", 1.0, 0.3333, 0.2605], ["O", 0.0895, 0.8339, 0.9096], ["Ta", 0.5949, 0.8855, 0.6758], ["O", 0.2364, 0.32, 0.8225], ["Ta", 0.6481, 0.0066, 0.9383], ["O", 0.4597, 0.4997, 0.6444], ["O", 0.5403, 0.8504, 0.9118], ["O", 0.5808, 0.2996, 0.8718], ["La", 0.1598, 0.4636, 0.8555], ["O", 0.5375, 0.9676, 0.6472], ["O", 0.3597, 0.0429, 0.907], ["O", 0.2201, 0.1431, 0.6993], ["O", 0.3054, 0.7865, 0.8228], ["O", 0.4553, 0.1615, 0.7907], ["O", 0.8302, 0.6835, 0.6442], ["Ta", 0.3244, 0.5176, 0.6663], ["O", 0.5028, 0.9979, 0.9599], ["O", 0.5682, 0.9836, 0.8014], ["O", 0.4003, 0.6618, 0.7758], ["Ta", 0.4152, 0.1262, 0.8718], ["O", 0.6729, 0.8156, 0.6465], ["O", 0.6767, 0.8638, 0.9605], ["O", 0.5302, 0.5243, 0.9594], ["O", 0.2648, 0.6946, 0.8795], ["La", 0.0788, 0.7457, 0.8619], ["O", 0.021, 0.1651, 0.8567], ["O", 0.305, 0.8916, 0.7743], ["La", 0.1679, 0.299, 0.7233], ["O", 0.8315, 0.66, 0.9596], ["O", 0.2766, 0.3591, 0.7656], ["Ta", 0.1555, 0.9872, 0.9366], ["O", 0.8654, 0.1926, 0.6465], ["O", 0.4904, 0.0269, 0.8513], ["O", 0.6823, 0.2374, 0.7537], ["O", 0.3157, 0.1392, 0.96], ["O", 0.7029, 0.7654, 0.8658], ["O", 0.1878, 0.329, 0.9589], ["O", 0.9845, 0.4932, 0.648], ["Ta", 0.7558, 0.1926, 0.7218], ["La", 0.5777, 0.5106, 0.8531], ["O", 0.0065, 0.839, 0.6926], ["O", 0.8137, 0.1394, 0.9619], ["O", 0.7954, 0.3321, 0.6942], ["O", 0.8211, 0.513, 0.9048], ["La", 0.8089, 0.315, 0.8726], ["O", 0.8506, 0.9664, 0.8159], ["O", 0.1556, 0.3545, 0.6478], ["O", 0.3391, 0.6597, 0.9611], ["O", 0.0637, 0.0602, 0.7453], ["La", 0.2736, 0.0458, 0.7403], ["Ta", 0.1604, 0.139, 0.8393], ["O", 0.2748, 0.022, 0.8375], ["Ta", 0.8282, 0.7859, 0.6765], ["Ta", 0.3493, 0.4867, 0.7951], ["O", 0.477, 0.2938, 0.7369], ["La", 0.9979, 0.2032, 0.9275], ["O", 0.5021, 0.5282, 0.8976], ["O", 0.0559, 0.6813, 0.7947], ["O", 0.176, 0.5055, 0.8003], ["O", 0.3141, 0.1452, 0.6459], ["Ta", 0.9494, 0.9924, 0.7774], ["O", 0.8171, 0.2603, 0.8202], ["O", 0.1685, 0.6399, 0.7419], ["La", 0.3759, 0.3428, 0.9313], ["O", 0.3164, 0.2297, 0.8664], ["O", 0.4377, 0.719, 0.6876], ["O", 0.9938, 0.5237, 0.8523], ["O", 0.7204, 0.1463, 0.9105], ["O", 0.7318, 0.0264, 0.8523], ["O", 0.0175, 0.9372, 0.8549], ["O", 0.1419, 0.4717, 0.6911], ["O", 0.011, 0.9867, 0.6487], ["O", 0.4248, 0.5826, 0.8347], ["La", 0.491, 0.8032, 0.8602], ["O", 0.9327, 0.2213, 0.7094], ["O", 0.0003, 0.5136, 0.9589], ["O", 0.1748, 0.8491, 0.6464], ["O", 0.0199, 0.3625, 0.895], ["O", 0.7145, 0.6277, 0.697], ["Ta", 0.232, 0.6782, 0.7784], ["O", 0.517, 0.4443, 0.7945], ["Ta", 0.7589, 0.0826, 0.8103], ["Ta", 0.175, 0.0067, 0.6698], ["O", 0.0102, 0.9808, 0.9596], ["O", 0.8747, 0.7963, 0.7731], ["O", 0.2906, 0.6489, 0.6439], ["O", 0.1854, 0.8551, 0.9622], ["O", 0.7636, 0.4845, 0.7718], ["Ta", 0.8391, 0.507, 0.944], ["O", 0.847, 0.0936, 0.7713], ["O", 0.1125, 0.0585, 0.8001], ["O", 0.6856, 0.3512, 0.9597], ["O", 0.1639, 0.1352, 0.9143], ["O", 0.7613, 0.9045, 0.6945], ["Ta", 0.3918, 0.9744, 0.8114], ["O", 0.3715, 0.4445, 0.6981], ["O", 0.8495, 0.9696, 0.9043], ["O", 0.2777, 0.9436, 0.6985], ["La", 0.2858, 0.7633, 0.9296], ["Ta", 0.855, 0.952, 0.8644], ["Ta", 0.5705, 0.3294, 0.7709], ["O", 0.6159, 0.033, 0.7054], ["La", 0.5635, 0.4003, 0.6817], ["O", 0.8152, 0.6292, 0.8295], ["Ta", 0.8758, 0.6453, 0.7925], ["La", 0.668, 0.7106, 0.9256], ["O", 0.639, 0.3401, 0.6456], ["Ta", 0.9614, 0.3433, 0.6706], ["La", 0.1792, 0.7137, 0.6847]]}, "definitions": "The barrier for holes is the channel's valence edge less the insulator's, and that for electrons is the insulator's conduction edge less the channel's. By our own rule, the glass's valence edge passes over one filled level for every 20 anions, which in oxides usually puts it 0.2 to 0.7 eV under the highest, and with nitrogen can put it further. Its conduction edge passes over up to as many empty levels that are spread over fewer than ten atoms.", "run_times": ["r²SCAN and HSE06 on the channel's crystal (4 atoms): 11 s on 16 vCPUs (Intel Xeon).", "melt, quench and vibrations of the glass with PET-MAD, 6 runs (93 atoms): 1,301 to 1,402 s each on 4 vCPUs (AMD EPYC).", "r²SCAN relaxation of the glass in the DFT code, 6 runs (93 atoms): 274 to 782 s each on 16 vCPUs (AMD EPYC, Intel Xeon).", "levels of the glass in the DFT code, once with HSE06 and twice with dielectric-dependent PBE0, 6 runs (93 atoms): 253 to 1,895 s each on 16 vCPUs (AMD EPYC, Intel Xeon).", "melt and quench of the insulator on the channel with PET-MAD, 10 runs (276 atoms): 1,216 to 1,823 s each on 16 vCPUs (AMD EPYC).", "r²SCAN relaxation of the stack in the DFT code, 10 runs (366 atoms): 496 to 936 s each on 16 vCPUs (Intel Xeon)."]}